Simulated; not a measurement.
{"property": "binding energies and charge levels of a defect pair", "host": "wurtzite GaN", "formula": "GaN", "space_group": "P6_3mc", "defect": "Al on a site of Ga next to P on a site of N", "symbol": "Al_Ga–P_N", "method": "The defects' values and the gaps are calculated by DFT, and not measured. The main ones are the hybrid HSE06's, with r²SCAN's beside them where those were obtained. The program is the DFT code, a plane-wave PAW code, at 420 eV, with one mean-value k-point in each supercell. In every functional the cell is held at r²SCAN's lattice, and the host's sites and the distances between them are r²SCAN's. At each charge r²SCAN relaxed many starts in the small cell (sites, bonds made or broken, spins and random moves), and the best of those in the main cell. HSE06 then relaxed the best few at the charges that might be stable, with further starts where a carrier might settle on one atom. Charged cells have Kumagai and Oba's correction (Phys. Rev. B 89, 195205), by our own code, with the static permittivity. Band edges are the perfect crystal's in the same functional, a hybrid's from a coarse mesh plus r²SCAN's change to a fine one, and they aren't shifted to the measured gap. As a check of the size, r²SCAN's lowest structures were relaxed again in the large cell. There is no spin–orbit coupling, dispersion term or vibrational energy. Each run's spin is collinear and fixed. Open shells with no net spin were tried only on dangling bonds in a covalent crystal, or where some moments had turned over by themselves. Holes on separate anions were mostly tried only with parallel spins, so their net spin is undecided.", "known_error": "Against 60 measured levels of pairs, most of them in Si and none a deep one in an oxide, this method's HSE06 missed by 0.09 eV on average and by at most 0.42, so close levels or spins may be in the wrong order, and 14 of the 60 came out metastable or at or beyond a band's edge. Against 18 measured binding energies HSE06 missed by 0.21 eV on average and by at most 0.74, nearly always binding too strongly. Other functionals' values weren't checked against measurements. Levels in wide-gap oxides and nitrides are probably less sure, since they move with the share of exact exchange. The large cell moved about 95% of r²SCAN's levels and bindings by 0.09 eV or less, though it tends to move a layered host's further. Searching 61 defects again, with three times the random moves, found a lower state in HSE06 for 5 of them, by 0.2 to 0.5 eV, and at 7 of 183 stable charges.", "definitions": "The two parts are nearest neighbours of their kinds of site, and an interstitial lies beside its partner or on an atom beside it. A binding energy is the separate parts' energy less the pair's, so it's positive where they attract. At a fixed charge the parts share it in the cheapest way that their counted states allow, which may leave a hole (h⁺) or an electron (e⁻) to the crystal. At a given Fermi level each has its own stable charge, and electrons come and go at that level. A neutral defect is the lowest of its neutral state and its charged ones with their carriers given to the crystal, at the band's edge or self-trapped. Each charge has the lowest sites, shape and spin that were found for it, so a level may join states on unlike sites. Levels are thermodynamic. Stable charges, structures and unlabelled values are HSE06's. A level at or just beyond an edge is of a localised state, and may lie inside the real gap, above all where HSE06's is too narrow. Another functional's values are for the same charges, from its own valence band, and may lie outside its own gap. They're left out where no such state was obtained in it, or its lowest isn't counted. A state isn't counted if a carrier has over 30% of its weight spread on the far half of the atoms, so shallow, hydrogen-like levels are missing, and such a donor or acceptor shows as charged across the gap. Nor is one in which the host breaks down at an extreme charge, by joining its anions with more holes than the parts bring or by further atoms leaving their sites, though most that have a milder charge's shape do count, as do most pairs with v_O at +2. Such states weren't searched in full. A state's energy is its cell's less the perfect cell's, with its electrons exchanged at the valence band's top and no reservoir for its atoms. Its nearest atoms are in Å from its middle. An atom's moment is the spin in its share of the cell, which can be a neighbour's dangling bond's. A small v is a vacancy.", "notes_with_values_in_HSE06_unless_they_name_another_method": [], "band_gap_eV": {"HSE06": 3.2, "r2SCAN": 2.35}, "binding_energies": {"at_fixed_charge": [{"reaction": "Al_Ga(0) + P_N(+1) → Al_Ga–P_N(+1)", "binding_eV": {"HSE06": -0.2, "r2SCAN": -0.27, "r2SCAN_in_the_large_cell": -0.27}}, {"reaction": "Al_Ga(0) + P_N(0) → Al_Ga–P_N(0)", "binding_eV": {"HSE06": -0.23, "r2SCAN": -0.27, "r2SCAN_in_the_large_cell": -0.27}}], "by_fermi_level_in_HSE06": [{"fermi_level": "the valence band's top", "reaction": "Al_Ga(0) + P_N(+1) → Al_Ga–P_N(+1)", "binding_eV": {"HSE06": -0.2}}, {"fermi_level": "mid-gap", "reaction": "Al_Ga(0) + P_N(0) → Al_Ga–P_N(0)", "binding_eV": {"HSE06": -0.23}}, {"fermi_level": "the conduction band's bottom", "reaction": "Al_Ga(0) + P_N(0) → Al_Ga–P_N(0)", "binding_eV": {"HSE06": -0.23}}], "between_neutral_defects_in_HSE06": {"binding_eV": {"HSE06": -0.23}, "with_their_carriers_in_the_crystal": []}, "further_apart_in_r2SCAN": {"charge": 0, "about": "Some pairings beyond nearest neighbours, on the nearest pair's kinds of site, each relaxed once at its spin, with no search. A negative energy means that it's bound more strongly.", "pairings": [{"sites_apart_Å": 3.23, "energy_above_the_nearest_pair_eV": {"r2SCAN": -0.22}}, {"sites_apart_Å": 3.73, "energy_above_the_nearest_pair_eV": {"r2SCAN": -0.25}}, {"sites_apart_Å": 3.74, "energy_above_the_nearest_pair_eV": {"r2SCAN": -0.26}}, {"sites_apart_Å": 4.54, "energy_above_the_nearest_pair_eV": {"r2SCAN": -0.29}}]}}, "stable_charges_in_HSE06": [1, 0], "charge_transition_levels": [{"transition": "(+1/0)", "above_valence_band_eV": {"HSE06": 0.19, "r2SCAN": -0.08, "r2SCAN_in_the_large_cell": -0.06}, "below_conduction_band_in_HSE06_eV": 3.01}], "parts_alone": {"Al_Ga": {"stable_charges_in_HSE06": [0], "charge_transition_levels": []}, "P_N": {"stable_charges_in_HSE06": [1, 0], "charge_transition_levels": [{"transition": "(+1/0)", "above_valence_band_eV": {"HSE06": 0.16, "r2SCAN": -0.08, "r2SCAN_in_the_large_cell": -0.07}, "below_conduction_band_in_HSE06_eV": 3.04}]}}, "states": [{"method": "HSE06", "charge": 7, "stable_for_fermi_levels_eV": null, "net_spin_μB": 1, "structure": "One Al lies between the sites, with 4 N at 1.79 to 2.00 Å, 1 P at 2.43 Å and 3 Ga at 2.51 to 2.68 Å. One P lies between the sites, with 4 N at 1.64 to 1.69 Å, 1 Al at 2.43 Å and 2 Ga at 2.59 to 2.67 Å. A 4-fold site of N is empty, 2.45 Å from the Al and 4.41 Å from the P. A 4-fold site of Ga is empty, 1.62 Å from the Al and 1.05 Å from the P. The two empty sites are 3.73 Å apart. Those two atoms are 2.43 Å apart. Of the host's other atoms, these have drawn together: Ga–N from 3.23 to 2.23 Å and Ga–N from 3.23 to 2.25 Å. Of the host's other atoms, these have drawn apart: Ga–N from 1.95 to 2.99 Å and N–Ga from 1.95 to 2.95 Å. Its largest moments, in μB, are 0.20 on Ga, 0.16 on Ga and 0.11 on Ga.", "energy_eV": {"HSE06": 2875.404}, "of_which_Kumagai_Oba_correction_eV": 7.221}, {"method": "HSE06", "charge": 6, "stable_for_fermi_levels_eV": null, "net_spin_μB": 0, "structure": "One P lies between the sites, with 3 N at 1.65 to 1.69 Å, 2 Ga at 2.21 to 2.49 Å and 1 Al at 2.57 Å. One Al lies on a 4-fold site of Ga, with 4 N at 1.83 to 2.03 Å and 1 P at 2.57 Å. A 4-fold site of N is empty, 1.79 Å from the P and 3.86 Å from the Al. Those two atoms are 2.57 Å apart. Of the host's other atoms, these have drawn together: Ga–N from 3.23 to 2.29 Å. Of the host's other atoms, these have drawn apart: Ga–N from 1.95 to 3.12 Å, N–Ga from 1.95 to 2.77 Å and N–Ga from 1.95 to 3.31 Å.", "energy_eV": {"HSE06": 2874.469}, "of_which_Kumagai_Oba_correction_eV": 5.414}, {"method": "HSE06", "charge": 5, "stable_for_fermi_levels_eV": null, "net_spin_μB": 1, "structure": "One Al lies 0.99 Å from a 4-fold site of Ga, with 4 N at 1.82 to 2.00 Å, 2 Ga at 2.59 to 2.61 Å and 1 P at 2.60 Å. One P lies between the sites, with 2 N at 1.69 to 1.72 Å, 2 Ga at 2.29 to 2.57 Å and 1 Al at 2.60 Å. A 4-fold site of N is empty, 2.94 Å from the Al and 1.37 Å from the P. Those two atoms are 2.60 Å apart. Of the host's other atoms, these have drawn apart: Ga–N from 1.95 to 2.90 Å and Ga–N from 1.95 to 2.59 Å. Its largest moments, in μB, are 0.46 on P, 0.10 on N and 0.10 on Ga.", "energy_eV": {"HSE06": 2874.348}, "of_which_Kumagai_Oba_correction_eV": 3.762}, {"method": "HSE06", "charge": 4, "stable_for_fermi_levels_eV": null, "net_spin_μB": 0, "structure": "One Al lies 0.89 Å from a 4-fold site of Ga, with 4 N at 1.84 to 2.06 Å, 2 Ga at 2.64 Å and 1 P at 2.70 Å. One P lies between the sites, with 2 N at 1.74 to 1.77 Å, 3 Ga at 2.16 to 2.61 Å and 1 Al at 2.70 Å. A 4-fold site of N is empty, 2.84 Å from the Al and 1.38 Å from the P. Those two atoms are 2.70 Å apart. Of the host's other atoms, these have drawn apart: Ga–N from 1.95 to 2.98 Å.", "energy_eV": {"HSE06": 2873.918}, "of_which_Kumagai_Oba_correction_eV": 2.433}, {"method": "HSE06", "charge": 3, "stable_for_fermi_levels_eV": null, "net_spin_μB": 1, "structure": "One Al lies 0.96 Å from a 4-fold site of Ga, with 4 N at 1.84 to 2.04 Å, 1 P at 2.47 Å and 2 Ga at 2.62 Å. One P lies 0.64 Å from a 4-fold site of N, with 1 N at 1.77 Å, 3 Ga at 2.23 to 2.56 Å and 1 Al at 2.47 Å. Those two atoms are 2.47 Å apart. Of the host's other atoms, these have drawn apart: Ga–N from 1.95 to 3.13 Å. Its largest moments, in μB, are 0.49 on P.", "energy_eV": {"HSE06": 2873.91}, "of_which_Kumagai_Oba_correction_eV": 1.397}, {"method": "HSE06", "charge": 2, "stable_for_fermi_levels_eV": null, "net_spin_μB": 0, "structure": "One Al lies 0.91 Å from a 4-fold site of Ga, with 4 N at 1.85 to 2.09 Å, 1 P at 2.49 Å and 2 Ga at 2.65 Å. One P lies 0.52 Å from a 4-fold site of N, with 1 N at 1.88 Å, 3 Ga at 2.22 to 2.36 Å and 1 Al at 2.49 Å. Those two atoms are 2.49 Å apart. Of the host's other atoms, these have drawn apart: Ga–N from 1.95 to 3.12 Å.", "energy_eV": {"HSE06": 2873.795}, "of_which_Kumagai_Oba_correction_eV": 0.672}, {"method": "HSE06", "charge": 1, "stable_for_fermi_levels_eV": [0.0, 0.19], "net_spin_μB": 1, "structure": "One Al lies 0.41 Å from a 4-fold site of Ga, with 3 N at 1.87 Å and 1 P at 2.26 Å. One P lies on a 4-fold site of N, with 3 Ga at 2.23 to 2.30 Å and 1 Al at 2.26 Å. Those two atoms are 2.26 Å apart. Its largest moments, in μB, are 0.39 on P.", "energy_eV": {"HSE06": 2873.749}, "of_which_Kumagai_Oba_correction_eV": 0.176, "nearest_atoms": ["Al 0.00 0.00 -1.13", "P 0.00 0.00 1.13", "N -0.01 1.84 -1.44", "N -1.60 -0.93 -1.44", "N 1.59 -0.94 -1.44", "Ga -0.03 2.07 1.97", "Ga 1.78 -1.10 1.99", "Ga -1.82 -1.09 2.00"], "next_state_found": {"method": "HSE06", "higher_by_eV": {"HSE06": 0.06}, "net_spin_μB": 1, "structure": "One Al lies 0.47 Å from a 4-fold site of Ga, with 3 N at 1.85 Å and 1 P at 2.38 Å. One P lies on a 4-fold site of N, with 3 Ga at 2.23 Å and 1 Al at 2.38 Å. Those two atoms are 2.38 Å apart. Its largest moments, in μB, are 0.42 on P."}}, {"method": "HSE06", "charge": 0, "stable_for_fermi_levels_eV": [0.19, 3.2], "net_spin_μB": 0, "structure": "One Al lies 0.35 Å from a 4-fold site of Ga, with 3 N at 1.88 Å and 1 P at 2.23 Å. One P lies on a 4-fold site of N, with 3 Ga at 2.21 Å and 1 Al at 2.23 Å. Those two atoms are 2.23 Å apart.", "energy_eV": {"HSE06": 2873.941}, "of_which_Kumagai_Oba_correction_eV": 0, "nearest_atoms": ["Al 0.00 0.00 -1.12", "P 0.00 0.00 1.12", "N -1.59 -0.92 -1.49", "N 1.60 -0.92 -1.49", "N 0.00 1.84 -1.49", "Ga -1.79 -1.03 1.90", "Ga 0.00 2.06 1.91", "Ga 1.78 -1.03 1.91"], "next_state_found": {"method": "HSE06", "higher_by_eV": {"HSE06": 0.05}, "net_spin_μB": 0, "structure": "One Al lies on a 4-fold site of Ga, with 3 N at 1.88 Å and 1 P at 2.21 Å. One P lies on a 4-fold site of N, with 3 Ga at 2.20 to 2.22 Å and 1 Al at 2.21 Å. Those two atoms are 2.21 Å apart."}}], "search": {"charges_tried": [-2, -1, 0, 1, 2, 3, 4, 5, 6, 7, 8], "r2SCAN_relaxations_in_the_small_cell": 604, "r2SCAN_relaxations_in_the_main_cell": 56, "HSE06_relaxations": 27}, "host_crystal": {"lattice": "relaxed in r²SCAN", "primitive_cell_Å": ["3.1830 0.0000 0.0000", "-1.5915 2.7566 0.0000", "0.0000 0.0000 5.1833"], "atoms_Å": ["Ga 0.0000 1.8377 0.0001", "Ga 1.5915 0.9189 2.5917", "N 0.0000 1.8377 1.9530", "N 1.5915 0.9189 4.5447"], "static_permittivity_in_r2SCAN_xx_yy_zz": [9.6, 9.6, 10.6], "supercells": {"small": {"atoms": 72, "nearest_image_Å": 9.9}, "main": {"atoms": 156, "nearest_image_Å": 12.6, "matrix": [[3, -1, 1], [-2, -3, 2], [1, -2, -2]], "k_point": [0.23, 0.27, 0.25]}, "large": {"atoms": 312, "nearest_image_Å": 16.4}}}, "run_times": ["search of many r²SCAN relaxations, four at a time, in the small cell, 13 runs (72 atoms): 426 to 1,598 s each on 16 vCPUs (AMD EPYC).", "r²SCAN relaxation, in the main cell, 62 runs: 49 to 518 s each on 8 vCPUs (AMD EPYC).", "HSE06 band edges, in the primitive cell (4 atoms): 11 s on 32 vCPUs (AMD EPYC).", "r²SCAN band edges, in the primitive cell, 2 runs (4 atoms): 6 to 9 s each on 32 vCPUs (AMD EPYC).", "HSE06 relaxation, in the main cell, 28 runs: 6 to 26 s each on one H100.", "r²SCAN relaxation, in the large cell: 58 s on 32 vCPUs (AMD EPYC).", "r²SCAN relaxation, in the large cell, 5 runs: 6 to 11 s each on one H100."]}